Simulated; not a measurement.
{"formula": "WMoTe3Se", "space_group": "P3m1", "property": "lattice thermal conductivity", "of": {"temperature_K": 300}, "method": {"name": "the phonons' Boltzmann equation with three-phonon, four-phonon and isotope scattering, and wave-like tunnelling between branches, on forces from r²SCAN+rVV10", "program": "The DFT code, phono3py 4.13 and FourPhonon 1.3, with our own scripts for the force constants", "known_error": "In our test of r²SCAN+rVV10 near 300 K on 14 crystals of layers or chains, and none of molecules, it was typically a factor of 1.4 from the measured value, and mostly too high."}, "notes": ["W and Mo are ordered here on sites with like surroundings, over which a real sample may mix them at random. The conductivity is the ordered model's. Scattering by disorder is left out, so the disordered alloy's may be several times lower, above all where it mixes unlike masses.", "The conductivity is a mean over directions, for the perfect lattice as it is at 0 K, whether or not that survives to this temperature.", "The force constants were fitted to the forces in 118 randomly displaced supercells, with Born charges found by perturbation theory with r²SCAN.", "Across weak bonds the value is the least sure: in three layered crystals, other random supercells moved it by 11 to 24%, and the ratio of the best direction to the worst by up to 37%.", "The strongest bonds set the cubic forces' share, which says little of a loosely held atom.", "The carriers' medians are weighted by the heat that each mode carries, and that of the free path needn't be the product of the other two. These medians follow whichever modes still carry the heat, so more scattering can raise them.", "The carriers' speed along a direction is only its part that way, and the figures that name no direction are of the mean.", "Branches are counted from the lowest at each wavevector.", "The phonons' mesh has 675 wavevectors, and a listed mode's share of the heat is that of all its equivalent wavevectors together. The modes nearest Γ also stand for the longer waves that the mesh misses, so their shares, and those of the lowest frequencies, depend on the mesh.", "The grains' walls are taken to scatter every phonon. The values by axis within one grain include tunnelling.", "An element's sites are numbered in the order in which the structure lists them.", "Wavevectors q are in the reciprocal axes of the conventional cell.", "The values leave out spin–orbit coupling.", "The remaining notes are on the crystal's structure and ground state.", "The ground state's two gaps alone don't show whether spin–orbit coupling has inverted the bands.", "With spin–orbit coupling a gap in r²SCAN+rVV10 is usually too narrow, unless the bands are inverted, so it needn't be nearer the real one than the gap without."], "caution": "The crystal's structure or ground state is in some doubt; see the notes after the results.", "values": {"conductivity_W_per_m_K": 21, "conductivity_by_axis_W_per_m_K": {"a": 31, "b": 31, "c": 1.1}, "isotopically_pure_conductivity_W_per_m_K": 22, "conductivity_in_100_nm_grains_W_per_m_K": 9.6, "conductivity_by_axis_within_one_100_nm_grain_W_per_m_K": {"a": 14, "b": 14, "c": 0.33}, "frequency_below_which_heat_is_carried_in_100_nm_grains_cm-1": {"50%": 67, "90%": 105}, "percent_of_heat_by_the_lowest_three_branches_in_100_nm_grains": 24, "lattice_thermal_diffusivity_mm2_per_s": 13, "isochoric_heat_capacity_MJ_per_m3_K": 1.61, "heat_carriers": {"median_free_path_nm": 120, "median_speed_km_per_s": 2.2, "median_lifetime_ps": 47, "percent_of_heat_capacity_that_carries_half_the_heat": 3.4}, "heat_carriers_along_the_best_direction": {"median_speed_km_per_s": 2.0, "median_lifetime_ps": 47, "percent_of_heat_capacity_that_carries_half_the_heat": 2.1}, "heat_carriers_along_the_worst_direction": {"median_speed_km_per_s": 1.3, "median_lifetime_ps": 130, "percent_of_heat_capacity_that_carries_half_the_heat": 0.05}, "frequency_below_which_heat_is_carried_cm-1": {"50%": 55, "90%": 93}, "percent_of_heat_by_frequency_cm-1": {"0 to 20": 5, "20 to 40": 27, "40 to 60": 26, "60 to 80": 24, "80 to 100": 12, "100 to 120": 4, "over 120": 3}, "percent_of_heat_by_branch": {"1": 9, "2": 8, "3": 8, "4": 8, "5": 6, "6": 7, "7 to 36": 55}, "modes_that_carry_the_most_heat": [{"branch": 8, "at": "q = (1/15, 0, 0)", "equivalent_wavevectors": 6, "frequency_cm-1": 31, "speed_km_per_s": 3.9, "lifetime_ps": 120, "percent_of_heat": 2.5}, {"branch": 8, "at": "q = (1/15, 0, 1/3)", "equivalent_wavevectors": 6, "frequency_cm-1": 31, "speed_km_per_s": 3.5, "lifetime_ps": 130, "percent_of_heat": 1.8}, {"branch": 8, "at": "q = (0, 1/15, 1/3)", "equivalent_wavevectors": 6, "frequency_cm-1": 31, "speed_km_per_s": 3.5, "lifetime_ps": 120, "percent_of_heat": 1.8}, {"branch": 9, "at": "q = (1/15, 1/15, 1/3)", "equivalent_wavevectors": 12, "frequency_cm-1": 50, "speed_km_per_s": 3.2, "lifetime_ps": 85, "percent_of_heat": 1.7}, {"branch": 2, "at": "q = (1/15, 0, 0)", "equivalent_wavevectors": 6, "frequency_cm-1": 19, "speed_km_per_s": 2.5, "lifetime_ps": 180, "percent_of_heat": 1.4}, {"branch": 3, "at": "q = (0, 1/15, 1/3)", "equivalent_wavevectors": 6, "frequency_cm-1": 20, "speed_km_per_s": 2.5, "lifetime_ps": 160, "percent_of_heat": 1.1}, {"branch": 10, "at": "q = (1/15, 1/15, 1/3)", "equivalent_wavevectors": 12, "frequency_cm-1": 53, "speed_km_per_s": 3.5, "lifetime_ps": 55, "percent_of_heat": 1.1}, {"branch": 3, "at": "q = (1/15, 0, 1/3)", "equivalent_wavevectors": 6, "frequency_cm-1": 20, "speed_km_per_s": 2.5, "lifetime_ps": 160, "percent_of_heat": 1.1}], "heat_capacity_weighted_anharmonic_linewidth_percent_of_frequency": 0.34, "cubic_forces_at_classical_thermal_displacements_percent_of_harmonic": 13, "four_phonon_percent_of_heat_carrying_phonons_scattering": 3, "tunnelling_percent_of_conductivity": 0}, "structure": {"cell": {"a": 3.474, "c": 27.92}, "sites": [["W", "1a", 0, 0, 0], ["W", "1b", "1/3", "2/3", 0.2434], ["Mo", "1a", 0, 0, 0.5001], ["Mo", "1b", "1/3", "2/3", 0.7566], ["Te", "1a", 0, 0, 0.1781], ["Te", "1a", 0, 0, 0.3088], ["Te", "1a", 0, 0, 0.6914], ["Te", "1a", 0, 0, 0.8217], ["Te", "1b", "1/3", "2/3", 0.4349], ["Te", "1b", "1/3", "2/3", 0.5653], ["Se", "1b", "1/3", "2/3", 0.0576], ["Se", "1b", "1/3", "2/3", 0.9424]], "relaxed_in": "r²SCAN+rVV10", "starting_structure": "a calculated one from the Alexandria database"}, "ground_state": {"method": "r²SCAN+rVV10", "program": "dft", "energy_above_hull_meV_per_atom": 34, "magnetic_order": "none"}, "notes_on_the_results": {"notes": ["The conductivity would be 4% higher without four-phonon scattering, and 13% lower in the relaxation-time approximation.", "Our own correction for the longest sound waves, which phono3py's mesh samples poorly, gives 6% of the conductivity.", "By the fitted force constants, the lowest optical mode at Γ is 15 cm⁻¹, moving the atoms mostly perpendicular to c, with 64% of its kinetic energy on Te (17% on Te4 and 17% on Te3), 23% on W (22% on W2) and 13% on Mo (12% on Mo2); and the lowest mode of the waves that double the cell, at A, is 8 cm⁻¹, moving the atoms mostly perpendicular to c, with 61% of its kinetic energy on Te (15% on Te2 and 15% on Te1), 25% on W (21% on W2) and 12% on Mo. Under 40 cm⁻¹ the fit can be off by tens of cm⁻¹, and can hide a weak instability. A mode can be low because its atoms are heavy, so these shares needn't show which atom is held most loosely.", "A separate calculation of its harmonic spectrum, by frozen waves, found no imaginary mode at its own wavevectors.", "The remaining notes are on the crystal's structure and ground state.", "In r²SCAN+rVV10, a gap as narrow as this crystal's is often half the real one, or less."]}, "run_times": {"this_property": ["Drawing of randomly displaced supercells: 1 s on 4 vCPUs (Intel Xeon).", "r²SCAN+rVV10 single point, 122 runs: from 13 s (36 atoms, 21 k-points) to 3.3 min (60 atoms, 48 k-points) on 16 vCPUs, summing to 73 min.", "r²SCAN DFPT permittivity and Born charges with their ground state (12 atoms, 144 k-points, further k-points of its own for the field's response): 94 s on 16 vCPUs (Intel Xeon).", "phono3py and FourPhonon, phonon Boltzmann transport with three-phonon scattering and randomly sampled four-phonon processes, after a fit of force constants to given forces (12 atoms, 675 three-phonon q-points): 4.7 min on 16 vCPUs (Intel Xeon).", "Together these used 21 vCPU-hours."]}}